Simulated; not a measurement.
{"series": "Ions by the loss of OSiMe3 from MMe2(OSiMe3), in the gas", "what_changes": "the central atom, M", "about": "These values are gathered from the members' own records, and the series may have further members that aren't given here. A pair of members is compared in the methods that have both. The methods disagree on it if two put it in opposite orders, each by more than any stated margin, and it's otherwise too close to tell if one is within that margin. Signs are counted likewise. A percentage is null where the mean size is within the margin. Agreement between methods doesn't show that they're right.", "quantities": [{"quantity": "the threshold at 0 K of dissociative attachment, with the electron on what is lost, in eV", "methods_and_checks": ["A threshold is the least energy that an electron has to bring for the parts at rest, with no barrier or resonance calculated, and a negative one means that the step gives out energy. Single points in PySCF, in a triple-zeta basis with diffuse functions (quadruple zeta for CCSD(T)), on ωB97X-D3(BJ) structures, with a shared spin–orbit shift and, unless the value is vertical, zero-point energy. A member may never have been made. Each ion has the lowest form that any start reached. Other isomers weren't searched for, and may lie lower. Thresholds of attachment aren't checked against measurements."], "members": [{"member": "e⁻ + BMe2(OSiMe3) → BMe2 + OSiMe3⁻", "ωB97M-V": 3.57, "PBE0-D3(BJ)": 3.47, "r²SCAN-D4": 3.3, "B2GP-PLYP-D3(BJ)": 3.48, "CCSD(T)": 3.46}, {"member": "e⁻ + AlMe2(OSiMe3) → AlMe2 + OSiMe3⁻", "ωB97M-V": 3.04, "PBE0-D3(BJ)": 2.86, "r²SCAN-D4": 2.83, "B2GP-PLYP-D3(BJ)": 2.98, "CCSD(T)": 2.95}, {"member": "e⁻ + GaMe2(OSiMe3) → GaMe2 + OSiMe3⁻", "ωB97M-V": 1.94, "PBE0-D3(BJ)": 1.93, "r²SCAN-D4": 1.87, "B2GP-PLYP-D3(BJ)": 2.02}, {"member": "e⁻ + InMe2(OSiMe3) → InMe2 + OSiMe3⁻", "ωB97M-V": 1.32, "PBE0-D3(BJ)": 1.29, "r²SCAN-D4": 1.22, "B2GP-PLYP-D3(BJ)": 1.35}, {"member": "e⁻ + SiMe2(OSiMe3) → SiMe2 + OSiMe3⁻", "ωB97M-V": 1.52, "PBE0-D3(BJ)": 1.84, "r²SCAN-D4": 1.9, "B2GP-PLYP-D3(BJ)": 1.73, "CCSD(T)": 1.56}, {"member": "e⁻ + PMe2(OSiMe3) → PMe2 + OSiMe3⁻", "ωB97M-V": 1.44, "PBE0-D3(BJ)": 1.37, "r²SCAN-D4": 1.23, "B2GP-PLYP-D3(BJ)": 1.35, "CCSD(T)": 1.32}, {"member": "e⁻ + AsMe2(OSiMe3) → AsMe2 + OSiMe3⁻", "ωB97M-V": 0.84, "PBE0-D3(BJ)": 0.87, "r²SCAN-D4": 0.76, "B2GP-PLYP-D3(BJ)": 0.87, "CCSD(T)": 0.82}, {"member": "e⁻ + SbMe2(OSiMe3) → SbMe2 + OSiMe3⁻", "ωB97M-V": 0.8, "PBE0-D3(BJ)": 0.83, "r²SCAN-D4": 0.75, "B2GP-PLYP-D3(BJ)": 0.85, "CCSD(T)": 0.79}], "agreement": {"margin": 0.05, "all methods": {"on_each_member's_sign": {"agree": 8, "disagree": 0}, "on_each_pair's_order": {"agree": 25, "disagree": 0, "too_close_to_tell": 3}}, "PBE0-D3(BJ) against ωB97M-V": {"on_each_member's_sign": {"agree": 8, "disagree": 0}, "on_each_pair's_order": {"agree": 27, "disagree": 0, "too_close_to_tell": 1}, "mean_difference": -0.00125, "mean_absolute_difference_as_percent_of_the_mean_size": 5.3, "mean_absolute_difference_in_changes_between_members_as_percent_of_their_mean_size": 13.8}, "r²SCAN-D4 against ωB97M-V": {"on_each_member's_sign": {"agree": 8, "disagree": 0}, "on_each_pair's_order": {"agree": 25, "disagree": 0, "too_close_to_tell": 3}, "mean_difference": -0.0762, "mean_absolute_difference_as_percent_of_the_mean_size": 9.5, "mean_absolute_difference_in_changes_between_members_as_percent_of_their_mean_size": 17.9}, "B2GP-PLYP-D3(BJ) against ωB97M-V": {"on_each_member's_sign": {"agree": 8, "disagree": 0}, "on_each_pair's_order": {"agree": 26, "disagree": 0, "too_close_to_tell": 2}, "mean_difference": 0.02, "mean_absolute_difference_as_percent_of_the_mean_size": 4.4, "mean_absolute_difference_in_changes_between_members_as_percent_of_their_mean_size": 10.1}, "CCSD(T) against ωB97M-V": {"on_each_member's_sign": {"agree": 6, "disagree": 0}, "on_each_pair's_order": {"agree": 14, "disagree": 0, "too_close_to_tell": 1}, "mean_difference": -0.0517, "mean_absolute_difference_as_percent_of_the_mean_size": 3.5, "mean_absolute_difference_in_changes_between_members_as_percent_of_their_mean_size": 5.7}}}, {"quantity": "the threshold at 0 K of dissociative ionisation, in eV", "methods_and_checks": ["A threshold is the least energy that an electron has to bring for the parts at rest, with no barrier or resonance calculated, and a negative one means that the step gives out energy. Single points in PySCF, in a triple-zeta basis with diffuse functions (quadruple zeta for CCSD(T)), on ωB97X-D3(BJ) structures, with a shared spin–orbit shift and, unless the value is vertical, zero-point energy. A member may never have been made. Each ion has the lowest form that any start reached. Other isomers weren't searched for, and may lie lower. The check that follows covers only the members that are marked as within it. On 16 measured thresholds of dissociative ionisation (of halomethanes, three hydrides and three carbonyls), ωB97M-V is off by a mean of 0.25 eV (2.1%), which passes the limit of 3% that was set beforehand, as do its trends."], "members": [{"member": "e⁻ + BMe2(OSiMe3) → BMe2⁺ + OSiMe3 + 2 e⁻", "ωB97M-V": 12.33, "PBE0-D3(BJ)": 12.28, "r²SCAN-D4": 12.18, "B2GP-PLYP-D3(BJ)": 12.44, "CCSD(T)": 12.57}, {"member": "e⁻ + AlMe2(OSiMe3) → AlMe2⁺ + OSiMe3 + 2 e⁻", "ωB97M-V": 11.93, "PBE0-D3(BJ)": 11.8, "r²SCAN-D4": 11.86, "B2GP-PLYP-D3(BJ)": 12.04, "CCSD(T)": 12.17}, {"member": "e⁻ + GaMe2(OSiMe3) → GaMe2⁺ + OSiMe3 + 2 e⁻", "ωB97M-V": 10.72, "PBE0-D3(BJ)": 10.58, "r²SCAN-D4": 10.65, "B2GP-PLYP-D3(BJ)": 10.86}, {"member": "e⁻ + InMe2(OSiMe3) → InMe2⁺ + OSiMe3 + 2 e⁻", "ωB97M-V": 10.03, "PBE0-D3(BJ)": 9.84, "r²SCAN-D4": 9.88, "B2GP-PLYP-D3(BJ)": 10.1}, {"member": "e⁻ + SiMe2(OSiMe3) → SiMe2⁺ + OSiMe3 + 2 e⁻", "ωB97M-V": 12.15, "PBE0-D3(BJ)": 12.15, "r²SCAN-D4": 12.15, "B2GP-PLYP-D3(BJ)": 12.33, "CCSD(T)": 12.46}, {"member": "e⁻ + PMe2(OSiMe3) → PMe2⁺ + OSiMe3 + 2 e⁻", "ωB97M-V": 12.09, "PBE0-D3(BJ)": 12.08, "r²SCAN-D4": 12.04, "B2GP-PLYP-D3(BJ)": 12.23, "CCSD(T)": 12.31}, {"member": "e⁻ + AsMe2(OSiMe3) → AsMe2⁺ + OSiMe3 + 2 e⁻", "ωB97M-V": 11.5, "PBE0-D3(BJ)": 11.46, "r²SCAN-D4": 11.49, "B2GP-PLYP-D3(BJ)": 11.66, "CCSD(T)": 11.73}, {"member": "e⁻ + SbMe2(OSiMe3) → SbMe2⁺ + OSiMe3 + 2 e⁻", "ωB97M-V": 11.17, "PBE0-D3(BJ)": 11.08, "r²SCAN-D4": 11.13, "B2GP-PLYP-D3(BJ)": 11.29, "CCSD(T)": 11.33}], "agreement": {"margin": 0.05, "all methods": {"on_each_member's_sign": {"agree": 8, "disagree": 0}, "on_each_pair's_order": {"agree": 27, "disagree": 0, "too_close_to_tell": 1}}, "PBE0-D3(BJ) against ωB97M-V": {"on_each_member's_sign": {"agree": 8, "disagree": 0}, "on_each_pair's_order": {"agree": 28, "disagree": 0}, "mean_difference": -0.0812, "mean_absolute_difference_as_percent_of_the_mean_size": 0.7, "mean_absolute_difference_in_changes_between_members_as_percent_of_their_mean_size": 8.7}, "r²SCAN-D4 against ωB97M-V": {"on_each_member's_sign": {"agree": 8, "disagree": 0}, "on_each_pair's_order": {"agree": 27, "disagree": 0, "too_close_to_tell": 1}, "mean_difference": -0.0675, "mean_absolute_difference_as_percent_of_the_mean_size": 0.6, "mean_absolute_difference_in_changes_between_members_as_percent_of_their_mean_size": 7.0}, "B2GP-PLYP-D3(BJ) against ωB97M-V": {"on_each_member's_sign": {"agree": 8, "disagree": 0}, "on_each_pair's_order": {"agree": 28, "disagree": 0}, "mean_difference": 0.129, "mean_absolute_difference_as_percent_of_the_mean_size": 1.1, "mean_absolute_difference_in_changes_between_members_as_percent_of_their_mean_size": 4.3}, "CCSD(T) against ωB97M-V": {"on_each_member's_sign": {"agree": 6, "disagree": 0}, "on_each_pair's_order": {"agree": 15, "disagree": 0}, "mean_difference": 0.233, "mean_absolute_difference_as_percent_of_the_mean_size": 2.0, "mean_absolute_difference_in_changes_between_members_as_percent_of_their_mean_size": 10.4}}}, {"quantity": "the threshold at 0 K of dissociative attachment, with the electron on what remains, in eV", "methods_and_checks": ["A threshold is the least energy that an electron has to bring for the parts at rest, with no barrier or resonance calculated, and a negative one means that the step gives out energy. Single points in PySCF, in a triple-zeta basis with diffuse functions (quadruple zeta for CCSD(T)), on ωB97X-D3(BJ) structures, with a shared spin–orbit shift and, unless the value is vertical, zero-point energy. A member may never have been made. Each ion has the lowest form that any start reached. Other isomers weren't searched for, and may lie lower. Thresholds of attachment aren't checked against measurements."], "members": [{"member": "e⁻ + BMe2(OSiMe3) → BMe2⁻ + OSiMe3", "ωB97M-V": 6.41, "PBE0-D3(BJ)": 6.32, "r²SCAN-D4": 6.22, "B2GP-PLYP-D3(BJ)": 6.49, "CCSD(T)": 6.34}, {"member": "e⁻ + AlMe2(OSiMe3) → AlMe2⁻ + OSiMe3", "ωB97M-V": 5.0, "PBE0-D3(BJ)": 4.83, "r²SCAN-D4": 4.88, "B2GP-PLYP-D3(BJ)": 5.14, "CCSD(T)": 5.01}, {"member": "e⁻ + GaMe2(OSiMe3) → GaMe2⁻ + OSiMe3", "ωB97M-V": 3.85, "PBE0-D3(BJ)": 3.79, "r²SCAN-D4": 3.76, "B2GP-PLYP-D3(BJ)": 4.05}, {"member": "e⁻ + InMe2(OSiMe3) → InMe2⁻ + OSiMe3", "ωB97M-V": 2.98, "PBE0-D3(BJ)": 2.87, "r²SCAN-D4": 2.82, "B2GP-PLYP-D3(BJ)": 3.08}, {"member": "e⁻ + SiMe2(OSiMe3) → SiMe2⁻ + OSiMe3", "ωB97M-V": 4.09, "PBE0-D3(BJ)": 4.03, "r²SCAN-D4": 4.01, "B2GP-PLYP-D3(BJ)": 4.28, "CCSD(T)": 4.16}, {"member": "e⁻ + PMe2(OSiMe3) → PMe2⁻ + OSiMe3", "ωB97M-V": 3.73, "PBE0-D3(BJ)": 3.63, "r²SCAN-D4": 3.55, "B2GP-PLYP-D3(BJ)": 3.81, "CCSD(T)": 3.74}, {"member": "e⁻ + AsMe2(OSiMe3) → AsMe2⁻ + OSiMe3", "ωB97M-V": 3.09, "PBE0-D3(BJ)": 3.04, "r²SCAN-D4": 2.97, "B2GP-PLYP-D3(BJ)": 3.23, "CCSD(T)": 3.17}, {"member": "e⁻ + SbMe2(OSiMe3) → SbMe2⁻ + OSiMe3", "ωB97M-V": 2.85, "PBE0-D3(BJ)": 2.79, "r²SCAN-D4": 2.76, "B2GP-PLYP-D3(BJ)": 3.01, "CCSD(T)": 2.94}], "agreement": {"margin": 0.05, "all methods": {"on_each_member's_sign": {"agree": 8, "disagree": 0}, "on_each_pair's_order": {"agree": 28, "disagree": 0}}, "PBE0-D3(BJ) against ωB97M-V": {"on_each_member's_sign": {"agree": 8, "disagree": 0}, "on_each_pair's_order": {"agree": 28, "disagree": 0}, "mean_difference": -0.0875, "mean_absolute_difference_as_percent_of_the_mean_size": 2.2, "mean_absolute_difference_in_changes_between_members_as_percent_of_their_mean_size": 3.3}, "r²SCAN-D4 against ωB97M-V": {"on_each_member's_sign": {"agree": 8, "disagree": 0}, "on_each_pair's_order": {"agree": 28, "disagree": 0}, "mean_difference": -0.129, "mean_absolute_difference_as_percent_of_the_mean_size": 3.2, "mean_absolute_difference_in_changes_between_members_as_percent_of_their_mean_size": 3.7}, "B2GP-PLYP-D3(BJ) against ωB97M-V": {"on_each_member's_sign": {"agree": 8, "disagree": 0}, "on_each_pair's_order": {"agree": 28, "disagree": 0}, "mean_difference": 0.136, "mean_absolute_difference_as_percent_of_the_mean_size": 3.4, "mean_absolute_difference_in_changes_between_members_as_percent_of_their_mean_size": 4.1}, "CCSD(T) against ωB97M-V": {"on_each_member's_sign": {"agree": 6, "disagree": 0}, "on_each_pair's_order": {"agree": 15, "disagree": 0}, "mean_difference": 0.0317, "mean_absolute_difference_as_percent_of_the_mean_size": 1.3, "mean_absolute_difference_in_changes_between_members_as_percent_of_their_mean_size": 4.5}}}]}